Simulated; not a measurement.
{"formula": "Cs2Te", "space_group": "Pnma", "property": "phonon spectrum", "method": {"name": "harmonic phonons by finite displacements in r²SCAN+rVV10", "program": "The DFT code for the forces and phonopy 4.13 for the interpolation, with our own scripts for the force constants and sums", "known_error": "In our tests of r²SCAN on insulators without moments, the highest optical frequency at Γ, without any longitudinal shift, was typically 1.3% from the measured one (91 crystals) and the entropy at 298 K 1.2% (62), with nine in ten within about 6 and 4%, but one soft polar mode was 30% too low."}, "notes": ["The force constants are from frozen waves at 8 distinct wavevectors, on a superlattice that is at least 12 Å across.", "The LO–TO splitting is from Born charges and ε∞ found by perturbation theory with r²SCAN.", "The optical frequencies at Γ are without the shift of the longitudinal modes.", "The sums over the modes are given whether or not the crystal survives to each temperature, and leave out anharmonicity and thermal expansion.", "An instability between the calculated wavevectors could be missed, as could a weak one to a uniform strain.", "The Debye temperature is that of a Debye spectrum with the same mean frequency, and can lie far from the usual one, which rests on the sound waves.", "The dispersion's lines are in the reciprocal axes of the conventional cell, and run from Γ up to the wave that doubles the primitive cell. A point with * is interpolated, which is least sure for the lowest branches, and can make a real mode imaginary. At ζ = 0 the longitudinal modes have their shift for that direction.", "Wavevectors q are in the reciprocal axes of the conventional cell.", "The values leave out spin–orbit coupling.", "The remaining notes are on the crystal's structure and ground state.", "The gap in r²SCAN+rVV10 is typically 20 to 30% too narrow, by our tests.", "With spin–orbit coupling a gap in r²SCAN+rVV10 is usually too narrow, so it needn't be nearer the real one than the gap without."], "structure": {"cell": {"a": 8.351, "b": 6.056, "c": 11.527}, "sites": [["Cs", "4c", 0.0289, 0.25, 0.2012], ["Cs", "4c", 0.1921, 0.25, 0.5755], ["Te", "4c", 0.233, 0.25, 0.8969]], "relaxed_in": "r²SCAN+rVV10", "starting_structure": "a calculated one from the Materials Project"}, "values": {"has_imaginary_modes": false, "highest_frequency_cm-1": 112, "optical_frequencies_at_gamma_cm-1": [22, 24, 32, 34, 36, 39, 40, 42, 44, 45, 46, 46, 46, 50, 51, 52, 54, 57, 57, 58, 64, 65, 65, 69, 71, 86, 86, 87, 88, 88, 89, 90, 91], "highest_longitudinal_frequency_at_gamma_cm-1": 112, "frequencies_at_zone_boundary_cm-1": {"q = (1/2, 1/2, 0)": [12, 12, 12, 12, 36, 36, 36, 36, 42, 42, 42, 42, 49, 49, 49, 49, 54, 54, 54, 54, 65, 65, 65, 65, 67, 67, 67, 67, 86, 86, 86, 86, 90, 90, 90, 90], "q = (0, 0, 1/2)": [15, 15, 17, 17, 29, 29, 37, 37, 40, 40, 42, 42, 44, 44, 48, 48, 50, 50, 55, 55, 55, 55, 62, 62, 63, 63, 67, 67, 86, 86, 87, 87, 89, 89, 105, 105], "q = (1/2, 0, 1/2)": [16, 16, 20, 20, 29, 29, 34, 34, 36, 36, 42, 42, 44, 44, 47, 47, 49, 49, 56, 56, 57, 57, 57, 57, 70, 70, 74, 74, 87, 87, 88, 88, 93, 93, 96, 96], "q = (1/2, 0, 0)": [16, 16, 20, 20, 23, 23, 32, 32, 38, 38, 41, 41, 43, 43, 44, 44, 51, 51, 55, 55, 56, 56, 68, 68, 73, 73, 81, 81, 86, 86, 87, 87, 88, 88, 91, 91], "q = (1/2, 1/2, 1/2)": [17, 17, 17, 17, 32, 32, 32, 32, 42, 42, 42, 42, 47, 47, 47, 47, 54, 54, 54, 54, 64, 64, 64, 64, 71, 71, 71, 71, 84, 84, 84, 84, 90, 90, 90, 90], "q = (0, 1/2, 1/2)": [24, 24, 31, 31, 32, 32, 37, 37, 38, 38, 40, 40, 43, 43, 45, 45, 47, 47, 56, 56, 59, 59, 65, 65, 66, 66, 71, 71, 86, 86, 88, 88, 89, 89, 90, 90], "q = (0, 1/2, 0)": [26, 26, 28, 28, 33, 33, 35, 35, 37, 37, 40, 40, 45, 45, 47, 47, 53, 53, 54, 54, 60, 60, 65, 65, 66, 66, 70, 70, 80, 80, 88, 88, 90, 90, 93, 93]}, "dispersion_cm-1": {"(ζ, 0, 0)": {"ζ = 0": [0, 0, 0, 22, 24, 32, 34, 36, 39, 40, 42, 44, 45, 46, 46, 47, 50, 51, 52, 54, 57, 58, 64, 65, 65, 69, 71, 84, 86, 86, 87, 88, 89, 91, 91, 94], "ζ = 1/4*": [11, 12, 12, 23, 25, 26, 32, 35, 39, 39, 40, 40, 43, 44, 46, 49, 50, 53, 53, 55, 55, 57, 65, 66, 69, 72, 75, 83, 86, 86, 87, 88, 89, 91, 91, 91], "ζ = 1/2": [16, 16, 20, 20, 23, 23, 32, 32, 38, 38, 41, 41, 43, 43, 44, 44, 51, 51, 55, 55, 56, 56, 68, 68, 73, 73, 81, 81, 86, 86, 87, 87, 88, 88, 91, 91]}, "(0, ζ, 0)": {"ζ = 0": [0, 0, 0, 22, 24, 32, 34, 36, 39, 40, 42, 44, 45, 46, 46, 47, 50, 51, 52, 54, 57, 58, 63, 64, 65, 65, 69, 71, 86, 87, 88, 88, 89, 91, 91, 109], "ζ = 1/4*": [13, 16, 24, 28, 31, 33, 34, 37, 38, 39, 39, 42, 43, 45, 47, 50, 50, 51, 54, 55, 57, 60, 62, 66, 66, 66, 69, 72, 79, 82, 86, 89, 90, 90, 91, 105], "ζ = 1/2": [26, 26, 28, 28, 33, 33, 35, 35, 37, 37, 40, 40, 45, 45, 47, 47, 53, 53, 54, 54, 60, 60, 65, 65, 66, 66, 70, 70, 80, 80, 88, 88, 90, 90, 93, 93]}, "(0, 0, ζ)": {"ζ = 0": [0, 0, 0, 22, 24, 32, 34, 36, 39, 40, 42, 44, 45, 46, 46, 47, 51, 52, 54, 55, 57, 57, 60, 64, 65, 66, 69, 71, 86, 86, 87, 88, 88, 89, 91, 112], "ζ = 1/4*": [8, 9, 15, 20, 24, 33, 34, 36, 39, 40, 43, 43, 44, 45, 46, 48, 52, 52, 52, 55, 57, 57, 60, 61, 64, 66, 68, 72, 82, 86, 86, 88, 89, 90, 97, 110], "ζ = 1/2": [15, 15, 17, 17, 29, 29, 37, 37, 40, 40, 42, 42, 44, 44, 48, 48, 50, 50, 55, 55, 55, 55, 62, 62, 63, 63, 67, 67, 86, 86, 87, 87, 89, 89, 105, 105]}}, "density_of_states": {"bin_width_cm-1": 10, "percent_of_modes": [1, 5, 8, 13, 18, 15, 14, 5, 14, 6, 1]}, "mean_frequency_cm-1": 55, "mean_frequency_by_element_cm-1": {"Cs": 51, "Te": 65}, "debye_temperature_of_the_mean_frequency_K": 106, "widest_gap_cm-1": 0, "zero_point_energy_meV_per_atom": 10.3, "vibrational_free_energy_meV_per_atom": {"50 K": 6, "100 K": -8, "200 K": -53, "298 K": -110, "600 K": -330, "1000 K": -682}, "vibrational_entropy_J_per_K_mol_atoms": {"50 K": 18.8, "100 K": 34.0, "200 K": 50.8, "298 K": 60.6, "600 K": 78.0, "1000 K": 90.7}, "isochoric_heat_capacity_J_per_K_mol_atoms": {"50 K": 19.9, "100 K": 23.5, "200 K": 24.6, "298 K": 24.8, "600 K": 24.9, "1000 K": 24.9}, "isochoric_specific_heat_at_298_K_J_per_g_K": 0.189, "mean_on_site_force_constant_N_per_m": {"Cs": 24, "Te": 36}, "rms_displacement_along_one_axis_at_298_K_Å": {"Cs": 0.223, "Te": 0.197}, "rms_displacement_along_one_axis_at_0_K_Å": {"Cs": 0.056, "Te": 0.052}, "rms_displacement_by_axis_at_298_K_Å": {"Cs": {"a": 0.254, "b": 0.206, "c": 0.205}, "Te": {"a": 0.231, "b": 0.176, "c": 0.179}}}, "ground_state": {"method": "r²SCAN+rVV10", "program": "dft", "energy_above_hull_meV_per_atom": 0, "magnetic_order": "none"}, "notes_on_the_results": {"notes": ["The zone's boundary is listed only where a wave doubles the cell. The softest mode there has 75% of its kinetic energy on Cs and 25% on Te. Cs moves furthest.", "The spectrum has no gap wider than 6 cm⁻¹."]}, "run_times": {"this_property": ["r²SCAN+rVV10 single point (12 atoms, 64 k-points): 26 s on 4 vCPUs (AMD EPYC).", "r²SCAN+rVV10 single point, 50 runs: from 10 s (12 atoms, 64 k-points) to 47 s (24 atoms, 32 k-points) on 16 vCPUs (AMD EPYC), summing to 26 min.", "r²SCAN DFPT permittivity and Born charges with their ground state (12 atoms, 36 k-points, further k-points of its own for the field's response): 33 s on 16 vCPUs (AMD EPYC).", "phonopy, phonon spectrum and thermal properties from given force constants (12 atoms): 2 s on 4 vCPUs (AMD EPYC).", "phonopy, phonon density of states from given force constants (12 atoms): 2 s on 4 vCPUs (AMD EPYC).", "phonopy, phonon dispersion from given force constants (12 atoms): 1 s on 4 vCPUs (AMD EPYC).", "Together these used 7.2 vCPU-hours."]}}